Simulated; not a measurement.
{"property": "XPS core-level shifts at a defect", "host": "β-Si₃N₄", "formula": "Si3N4", "space_group": "P6_3/m", "defect": "O on a site of N", "symbol": "O_N(+1)", "charge": 1, "series": ["Core-level shifts of the host's atoms around a guest on a site of N in β-Si₃N₄"], "method": "Every value is calculated by DFT, and not measured, in the plane-wave PAW program VASP 6.6.1. The cell has 168 sites, on a lattice from r²SCAN in our DFT code, with one mean-value k-point, a cutoff of 410 eV and the PAW files N, O and Si_GW. The start is the lowest state of this charge in an earlier search of many sites, shapes and spins, in r²SCAN and HSE06. Its relaxation is in the meta-GGA r²SCAN, as a closed shell. That state's bonds, charges and core levels are used to choose at most three atoms, within 5.5 Å of the defect. On that structure, r²SCAN, the screened hybrid HSE06 and the GGA PBEsol give each one's binding energy as the difference of two total energies (ΔSCF), without and with a whole core hole. Its electron leaves the cell, the valence electrons relax, and the atoms and the other core electrons are held. The hole has no spin, and there is no spin–orbit coupling. Such an energy holds a constant of the PAW file, so only its shift is given, from a reference in the same supercell. Our own code aligns each cell with the perfect one by its far atoms' core levels, and takes out the potential of a charged defect's images, as Kumagai and Oba's point charges (Phys. Rev. B 89, 195205) in the crystal's calculated static permittivity. Bader charges are from critic2, with the smooth valence density summed in the whole density's basins, so they can differ from all-electron ones. The warm-ups start from neutral atoms' density, which in a charged cell draws a harmless warning from VASP's mixer (BRMIX).", "definitions": "A positive shift is to a higher binding energy. It's that between two peaks of one sample, with one Fermi level, in the limit of few defects. A defect that moves the Fermi level also moves all the peaks together, which isn't counted. A charged defect's own potential is counted, with no screening by free carriers or by a nearby defect of the other sign. The initial-state part is from the Kohn–Sham core level in the ground state, and the screening part is the rest, which is negative where the electrons screen the hole better than at the reference. The final state is the one that an SCF with a closed shell reached, and there are no satellites, widths or intensities. Few atoms lie beside a dilute defect, so a shift doesn't show that its peak could be seen. A small v is a vacancy.", "lab_check": "This method missed its lab check, whose mark was a mean miss of 25%. On 36 shifts of a host's atom with one or two known bonds changed, r²SCAN's mean miss was 0.63 eV, or 56% of the measured shifts' mean size (59% in HSE06 and 52% in PBEsol). Of the 34 that were measured at 0.3 eV or more, it gave 33 the right sign and 1 almost no shift, but it gave the smaller shift of Si–H in silicon the wrong sign. All are lines of O, C, Si, Ge or As, so no metal's line was checked, and none was measured at a lone defect in a bulk crystal. They are of the same bond at a surface, at an interface or in a film, where its strain, screening and charge differ. Our shift was too large in 13 of the 14 where our defect was charged (mostly O–H), and too small in 15 of the 22 where it was neutral. On 6 shifts between two forms of a guest, mostly in heavily doped or implanted samples, r²SCAN's mean miss was 2.55 eV (89%), with every sign right. Most of that miss is from two shifts in SiO₂ between forms of opposite charge, which it made about 2.5 times too large.", "known_error": "In our tests in r²SCAN, a cell about twice as large moved 35 shifts at 16 charged defects by a mean 0.02 eV (1.5% of their mean size) and at most 0.08, and 12 shifts at 6 neutral ones by a mean 0.04 eV (6%) and at most 0.15, at a deep defect in silicon. A cutoff of 600 eV with harder PAW files for the light elements moved 20 shifts by a mean 0.01 eV (0.7%). Like atoms' core levels in the perfect cells differ by up to 0.04 eV, and mostly by under 0.01, so a shift of under 0.1 eV means little. Searching 61 defects again, with three times the random moves, found a lower state at 7 of their 183 stable charges (4%).", "notes": ["O's own line isn't given, as this defect is the reference for O's other forms in this crystal.", "In our tests on a few gas molecules, the frozen core of this PAW file for Si made Si 2p shifts about 10% larger than all-electron ΔSCF's in PySCF with bonds to F or Cl, and about 20% with bonds to O."], "lines": [{"line": "Si 2p", "atom": "Si3", "which": "the Si whose bonds the defect changes most, or one of several such, which is on or near a site of its own, 1.8 Å from the nearest part of the defect", "neighbours_in_r²SCAN": "3 N at 1.71 Å and 1 O at 1.80 Å", "Bader_charge_in_r²SCAN_e": 3.09, "against": "the line of Si in the perfect crystal", "shift_eV": {"r²SCAN": 1.34, "HSE06": 1.37, "PBEsol": 1.28}, "agreement_between_methods": "The three methods agree on the sign. They span 0.09 eV, or 7% of their mean size.", "parts_in_r²SCAN_eV": {"initial_state": 1.3, "screening": 0.04}, "alignment_and_images_included_in_r²SCAN_eV": 0.42, "reference_sites_in_r²SCAN": [{"neighbours": "4 N at 1.73 to 1.74 Å", "Bader_charge_e": 3.08}]}, {"line": "N 1s", "atom": "N7", "which": "of the N at and around the defect, the one with the largest initial-state shift, which is on or near a site of its own, 2.8 Å from the nearest part of the defect", "neighbours_in_r²SCAN": "3 Si at 1.71 to 1.75 Å", "Bader_charge_in_r²SCAN_e": -2.31, "against": "the line of N on the same kind of site in the perfect crystal", "shift_eV": {"r²SCAN": 0.76, "HSE06": 0.76, "PBEsol": 0.74}, "shift_from_the_mean_line_of_all_its_sites_eV": {"r²SCAN": 0.86, "HSE06": 0.86, "PBEsol": 0.83}, "agreement_between_methods": "The three methods agree on the sign. They span 0.02 eV, or 3% of their mean size.", "parts_in_r²SCAN_eV": {"initial_state": 0.76, "screening": 0.0}, "alignment_and_images_included_in_r²SCAN_eV": 0.41, "reference_sites_in_r²SCAN": [{"is_this_atom's": true, "share": 0.75, "neighbours": "3 Si at 1.73 to 1.74 Å", "Bader_charge_e": -2.31, "shift_from_the_mean_eV": 0.1}, {"share": 0.25, "neighbours": "3 Si at 1.73 Å", "Bader_charge_e": -2.31, "shift_from_the_mean_eV": -0.3}]}], "structure_in_r²SCAN": {"shape": "One O lies on a 3-fold site of N, with 3 Si at 1.80 Å. The site of N that holds O is of kind 2 of 2, which has 3 Si at 1.73 Å in the perfect crystal.", "largest_force_eV_per_Å": 0.02, "triplet_above_the_closed_shell_at_this_structure_and_k_point_eV": 5.31, "nearest_and_most_shifted_atoms": {"columns": "atom, x, y and z (Å from the defect's middle), Bader charge (e), and initial-state shift (eV; N 1s and Si 2p) from its own site in the perfect crystal, or for one of the defect's own atoms from its reference", "rows": ["O1 0.000 0.000 0.000 -1.69 –", "Si2 -0.218 -1.786 0.000 +3.09 +1.30", "Si3 -1.437 1.082 0.000 +3.09 +1.30", "Si4 1.656 0.704 0.000 +3.09 +1.30", "N5 -2.757 0.002 0.000 -2.31 +0.76", "N6 1.380 2.387 0.000 -2.31 +0.76", "N7 1.378 -2.389 0.000 -2.31 +0.76", "N8 -1.022 -2.193 1.450 -2.31 +0.71", "N9 -1.022 -2.193 -1.450 -2.31 +0.71", "N10 -1.387 1.982 1.450 -2.31 +0.71", "N11 -1.387 1.983 -1.450 -2.31 +0.71", "N12 2.411 0.211 1.450 -2.31 +0.71", "N13 2.411 0.211 -1.450 -2.31 +0.71", "N14 0.001 0.000 -2.868 -2.31 +0.55", "N15 0.000 0.000 2.869 -2.31 +0.55", "Si16 -1.384 1.037 2.916 +3.09 +0.49"]}, "primitive_cell_Å": ["0.0000 0.0000 -2.9061", "3.8027 -6.5865 0.0000", "-7.6055 0.0000 0.0000"], "supercell_matrix": [[0, 2, 1], [0, 1, -1], [-4, -1, 0]], "nearest_image_Å": 13.2}, "run_times": ["r²SCAN relaxation in VASP, with core levels and a triplet's single point (168 atoms): 621 s on 16 vCPUs (AMD EPYC).", "r²SCAN relaxation of the perfect cell in VASP, with core levels and Bader charges (168 atoms): 447 s on 16 vCPUs (AMD EPYC).", "r²SCAN single point in VASP, and its Bader charges in critic2, 2 runs (168 atoms): 265 to 279 s each on 16 vCPUs (AMD EPYC).", "r²SCAN single points without a core hole and with each, in VASP, from a semilocal warm-up, 3 runs (168 atoms): 382 to 740 s each on 16 vCPUs (AMD EPYC, Intel Xeon).", "HSE06 single point without a core hole, in VASP, from a semilocal warm-up, 2 runs (168 atoms): 684 to 809 s each on 16 vCPUs (AMD EPYC, Intel Xeon).", "HSE06 single point with a core hole, in VASP, from a semilocal warm-up, 5 runs (168 atoms): 677 to 873 s each on 16 vCPUs (AMD EPYC, Intel Xeon).", "PBEsol single points without a core hole and with each, in VASP, from a semilocal warm-up, 3 runs (168 atoms): 148 to 365 s each on 16 vCPUs (Intel Xeon).", "PBEsol single point without a core hole, in VASP, from a semilocal warm-up (168 atoms): 168 s on 16 vCPUs (AMD EPYC)."]}